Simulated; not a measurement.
{"formula": "CuInW2O8", "space_group": "C2/c", "property": "band gap under pressure", "method": {"name": "r²SCAN, from cells of slightly less and more volume with the shape and atoms relaxed, at 0 K", "program": "dft", "known_error": "In our tests of r²SCAN on nine mostly stiff crystals without moments, the gap's dE/d ln V was on average 1.0 eV from the measured one and its dE/dP 7 meV per GPa, though a soft crystal's error per GPa can be many times that."}, "notes": ["The slopes leave out spin–orbit coupling, which can change them.", "The remaining notes are on the crystal's structure and ground state.", "r²SCAN puts Cu's and Ag's filled d levels too high, so such a compound's gap is typically 0.8 to 1.5 eV too narrow, and can close."], "caution": "Some of these results are doubtful; see the notes after them.", "values": {"gap_slope_with_pressure_meV_per_GPa": null, "gap_slope_with_log_volume_eV": null, "least_direct_gap_slope_with_log_volume_eV": null, "hydrostatic_bulk_modulus_GPa": 132}, "structure": {"cell": {"a": 9.583, "b": 11.667, "c": 4.97, "beta": 91.46}, "sites": [["Cu", "4e", 0, 0.1554, 0.25], ["In", "4e", 0, 0.6619, 0.25], ["W", "8f", 0.2412, 0.0883, 0.7474], ["O", "8f", 0.1187, 0.1877, 0.5963], ["O", "8f", 0.1292, 0.3178, 0.1024], ["O", "8f", 0.1454, 0.4474, 0.5618], ["O", "8f", 0.1419, 0.0502, 0.0563]], "relaxed_in": "r²SCAN", "starting_structure": "a measured one from the Crystallography Open Database"}, "ground_state": {"method": "r²SCAN", "program": "dft", "energy_above_hull_meV_per_atom": 0, "band_gap_eV": 0.82, "band_gap_with_spin_orbit_eV": 0.81, "magnetic_order": "none"}, "notes_on_the_results": {"notes": ["With 2% less and more volume (steps of 0.02 in ln V), and the shape and atoms relaxed, the pressure changes by +2.83 and −2.46 GPa, which is a bulk modulus of 132 GPa. Each 1% of volume changes a by 0.34%, b by 0.50% and c by 0.16%, and the angles too.", "The r²SCAN gap changes by +7 meV when squeezed and by +5 meV when stretched. Those make no single slope. The squeezed side alone gives a dE/d ln V of −0.36 eV and the stretched side 0.27, and neither counts as a result.", "The least direct gap changes by +10 meV when squeezed and by 0 meV when stretched. Those make no single slope. The squeezed side alone gives a dE/d ln V of −0.52 eV and the stretched side −0.01, and neither counts as a result."]}, "run_times": {"this_property": ["r²SCAN relaxation in a fixed cell, 9 runs (24 atoms, 144 k-points): from 26 s (3 steps) to 46 s (6 steps) on 16 vCPUs (AMD EPYC), summing to 5.4 min.", "r²SCAN single point with band energies, 3 runs (24 atoms, bands at 57 k-points): from 13 s (80 k-points) to 23 s (96 k-points) on 16 vCPUs (AMD EPYC), summing to 55 s.", "Together these used 1.7 vCPU-hours."]}}